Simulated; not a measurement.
{"formula": "Sr2MgBr6", "space_group": "P2_1/c", "property": "electric field gradients and quadrupole couplings", "method": {"name": "r²SCAN+rVV10", "program": "dft", "known_error": "In our tests on 74 crystals, 83 quadrupole couplings of various elements lay typically 10% from the measured ones, and within 25% four times in five, though small ones can be far off."}, "notes": ["The gradients are for atoms at rest. Vzz is the tensor's principal value of largest size. A coupling is the size of eQVzz/h, for the isotope's tabulated quadrupole moment Q (Stone, IAEA, INDC(NDS)-0833, 2021). A site's number counts its element's sites in the structure's order.", "The remaining notes are on the crystal's structure and ground state.", "The gap of a halide in r²SCAN+rVV10 is typically 25 to 35% too narrow, by our tests."], "caution": "Some of these results are doubtful; see the notes after them.", "values": {"sites": {"Sr": {"Vzz_1e21_V_per_m2": -3.0, "asymmetry": 0.28, "isotope": "87Sr", "quadrupole_coupling_size_MHz": 22.1, "highest_NQR_line_MHz": 3.66}, "Mg": {"Vzz_1e21_V_per_m2": 0.6, "asymmetry": 0.92, "isotope": "25Mg", "quadrupole_coupling_size_MHz": 2.87, "highest_NQR_line_MHz": 0.77}, "Br1": {"Vzz_1e21_V_per_m2": -7.29, "asymmetry": 0.88, "Vzz_axis": "at 82° to its shortest bond (to Mg)", "isotope": "79Br", "quadrupole_coupling_size_MHz": 54.4, "highest_NQR_line_MHz": 30.5}, "Br2": {"Vzz_1e21_V_per_m2": -12.1, "asymmetry": 0.49, "Vzz_axis": "at 73° to its shortest bond (to Mg)", "isotope": "79Br", "quadrupole_coupling_size_MHz": 90.2, "highest_NQR_line_MHz": 46.9}, "Br3": {"Vzz_1e21_V_per_m2": -3.67, "asymmetry": 0.84, "Vzz_axis": "at 83° to its shortest bond (to Mg)", "isotope": "79Br", "quadrupole_coupling_size_MHz": 27.4, "highest_NQR_line_MHz": 15.2}}}, "structure": {"cell": {"a": 6.84, "b": 7.854, "c": 11.88, "beta": 123.97}, "sites": [["Sr", "4e", 0.2866, 0.1089, 0.7469], ["Mg", "2a", 0, 0, 0], ["Br", "4e", 0.135, 0.0284, 0.2534], ["Br", "4e", 0.2185, 0.6949, 0.0562], ["Br", "4e", 0.3816, 0.1706, 0.0573]], "relaxed_in": "r²SCAN+rVV10", "starting_structure": "a calculated one from the Alexandria database"}, "ground_state": {"method": "r²SCAN+rVV10", "program": "dft", "energy_above_hull_meV_per_atom": 0, "magnetic_order": "none"}, "notes_on_the_results": {"notes": ["By Löwdin's projections, Br1's p orbital along the axis of Vzz holds 1.88 electrons, and the two across it 1.83 each on average; Br2's p orbital along the axis of Vzz holds 1.89 electrons, and the two across it 1.82 each on average; Br3's p orbital along the axis of Vzz holds 1.84 electrons, and the two across it 1.84 each on average. These counts move charge from anions to cations, so they compare only between sites with like neighbours, and to about 0.03 electron. In our tests an imbalance of under 0.2 electron followed the gradient poorly.", "Where the asymmetry is near 1, Vzz's sign and axis say little."]}, "run_times": {"this_property": ["r²SCAN+rVV10 single point with electric field gradients (18 atoms, 72 k-points): 11 s on 16 vCPUs (AMD EPYC).", "r²SCAN+rVV10 single point (18 atoms, 72 k-points): 17 s on 16 vCPUs (AMD EPYC).", "Together these used 7.5 vCPU-minutes."]}}